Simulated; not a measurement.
{"series": "Se on C's site in different crystals, at a charge of 0, as a scatterer of heat", "what_changes": "the host, in order of its own conductivity", "about": "These values are gathered from the members' own records, and the series may have further members that aren't given here. A pair of members is compared in the methods that have both. The methods disagree on it if two put it in opposite orders, each by more than any stated margin, and it's otherwise too close to tell if one is within that margin. Signs are counted likewise. A percentage is null where the mean size is within the margin. Agreement between methods doesn't show that they're right.", "quantities": [{"quantity": "the thermal resistivity that 1e20 defects per cm³ add at 300 K, in m K/kW", "methods_and_checks": ["Each value is from VASP's force constants in that method, our T-matrix for one defect, and phono3py's Boltzmann equation, with our own sum over the three lowest branches. HSE06 and PBEsol take part of their force constants from r²SCAN, so the three aren't independent. Scattering by free carriers is left out, and for dopants that give them the measured added resistivity is typically four times r²SCAN's. For other impurities r²SCAN's is typically off by a factor of 1.6, either way. Both missed our pass mark of 1.5. Defects nearly always lower the conductivity, so the tally of signs says little here."], "members": [{"member": "4H-SiC", "note": "It's at 2b (0.3333, 0.6667, 0.4381).", "r²SCAN": 3.97, "HSE06": 3.93, "PBEsol": 4.44}, {"member": "diamond", "note": "It's rough in PBEsol, for a reason that its own record gives.", "r²SCAN": 2.46, "PBEsol": 2.59}], "agreement": {"all methods": {"on_each_member's_sign": {"agree": 2, "disagree": 0}, "on_each_pair's_order": {"agree": 1, "disagree": 0}}, "PBEsol against r²SCAN": {"on_each_member's_sign": {"agree": 2, "disagree": 0}, "on_each_pair's_order": {"agree": 1, "disagree": 0}, "mean_difference": 0.3, "mean_absolute_difference_as_percent_of_the_mean_size": 9.3, "mean_absolute_difference_in_changes_between_members_as_percent_of_their_mean_size": 22.5}}}, {"quantity": "the fall in the conductivity, as a mean over directions, at 300 K with 1e20 defects per cm³, in per cent", "methods_and_checks": ["Each value is from VASP's force constants in that method, our T-matrix for one defect, and phono3py's Boltzmann equation, with our own sum over the three lowest branches. HSE06 and PBEsol take part of their force constants from r²SCAN, so the three aren't independent. Scattering by free carriers is left out, and for dopants that give them the measured added resistivity is typically four times r²SCAN's. For other impurities r²SCAN's is typically off by a factor of 1.6, either way. Both missed our pass mark of 1.5. Defects nearly always lower the conductivity, so the tally of signs says little here."], "members": [{"member": "4H-SiC", "note": "It's at 2b (0.3333, 0.6667, 0.4381).", "r²SCAN": 62.1, "HSE06": 64.1, "PBEsol": 64.8}, {"member": "diamond", "note": "It's rough in PBEsol, for a reason that its own record gives.", "r²SCAN": 84.7, "PBEsol": 85.2}], "agreement": {"margin": 1.0, "all methods": {"on_each_member's_sign": {"agree": 2, "disagree": 0}, "on_each_pair's_order": {"agree": 1, "disagree": 0}}, "PBEsol against r²SCAN": {"on_each_member's_sign": {"agree": 2, "disagree": 0}, "on_each_pair's_order": {"agree": 1, "disagree": 0}, "mean_difference": 1.6, "mean_absolute_difference_as_percent_of_the_mean_size": 2.2, "mean_absolute_difference_in_changes_between_members_as_percent_of_their_mean_size": 9.7}}}, {"quantity": "the guest's mean stiffness against being moved alone, as a change in per cent from that of the atom that it replaces", "methods_and_checks": ["Each value is from VASP's force constants in that method, our T-matrix for one defect, and phono3py's Boltzmann equation, with our own sum over the three lowest branches. HSE06 and PBEsol take part of their force constants from r²SCAN, so the three aren't independent. Scattering by free carriers is left out, and for dopants that give them the measured added resistivity is typically four times r²SCAN's. For other impurities r²SCAN's is typically off by a factor of 1.6, either way. Both missed our pass mark of 1.5."], "members": [{"member": "4H-SiC", "note": "It's at 2b (0.3333, 0.6667, 0.4381).", "r²SCAN": -21.0, "HSE06": -22.0, "PBEsol": -23.0}, {"member": "diamond", "note": "It's rough in PBEsol, for a reason that its own record gives.", "r²SCAN": -13.0, "PBEsol": -19.0}], "agreement": {"margin": 2.0, "all methods": {"on_each_member's_sign": {"agree": 2, "disagree": 0}, "on_each_pair's_order": {"agree": 1, "disagree": 0}}, "PBEsol against r²SCAN": {"on_each_member's_sign": {"agree": 2, "disagree": 0}, "on_each_pair's_order": {"agree": 1, "disagree": 0}, "mean_difference": -4.0, "mean_absolute_difference_as_percent_of_the_mean_size": 23.5, "mean_absolute_difference_in_changes_between_members_as_percent_of_their_mean_size": 50.0}}}]}